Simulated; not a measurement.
{"formula": "LaGaO3", "space_group": "Pnma", "property": "core-level shift in X-ray photoemission", "of": {"line": "O 1s", "reference": "IrO₂, in space group 136"}, "method": {"name": "r²SCAN without spin–orbit coupling, with a core electron taken out of one atom in a supercell of 80 atoms, and the valence electrons relaxed (ΔSCF). Our own script subtracts the reference crystal's result", "program": "VASP 6.6.1, with our DFT code and pydefect 0.10.1 for a charged supercell's images", "known_error": "In our tests on 16 lines of oxides with a gap, 11 shifts were 0.4 to 1.5 eV above the measured ones, by 1.1 on average, and the others, which were Ti's and those of the narrow-gap Bi₂O₂Se, were up to 0.8 below them."}, "notes": ["The hole leaves the supercell charged. The screening part includes a correction of +0.46 eV for its periodic images, with the electrons' permittivity of 4.6 to 4.7 that our DFT code gives in r²SCAN.", "Counted from the valence band's top, as the known error's measurements of such crystals are too, a shift tells as much of that top as of the atom's charge. Counted from the Fermi level, as most spectra are, the line would lie higher by up to that top's real distance from the conduction band. The top is r²SCAN's, whose error differs between kinds of state, so a small shift between two crystals with unlike tops may be the functional's.", "The sites of O are numbered as the structure lists them, and a value without a site is the mean over its atoms.", "A positive shift is a higher binding energy than the reference's. The initial-state part is from the level's depth in the ground state, and the screening part is positive where the hole is screened less well than in the reference. Satellites, vibrations and surfaces are left out.", "The level's depth is from the crystal's own cell, and the screening part from two runs of the supercell with the same settings, with the hole and without. There the hole's atom is a species of its own, and the others may have softer PAW files.", "The reference was calculated at its measured structure.", "The remaining notes are on the crystal's structure and ground state.", "The gap in r²SCAN is typically 20 to 30% too narrow, by our tests."], "structure": {"cell": {"a": 5.501, "b": 7.782, "c": 5.523}, "sites": [["La", "4c", 0.0203, 0.25, 0.4947], ["Ga", "4a", 0, 0, 0], ["O", "4c", -0.0086, 0.25, 0.9307], ["O", "8d", 0.2262, 0.5371, 0.7267]], "relaxed_in": "r²SCAN", "starting_structure": "a measured one from the Crystallography Open Database"}, "values": {"binding_energy_from_the_valence_band_top_eV": 527.79, "binding_energy_shift_eV": -2.21, "initial_state_part_eV": -3.69, "screening_part_eV": 1.47, "binding_energy_from_the_valence_band_top_by_site_eV": {"O1": 527.77, "O2": 527.79}, "binding_energy_shift_by_site_eV": {"O1": -2.23, "O2": -2.21}, "initial_state_part_by_site_eV": {"O1": -3.69, "O2": -3.68}, "screening_part_by_site_eV": {"O1": 1.47, "O2": 1.47}, "counted_from": "the valence band's top", "reference_counted_from": "the Fermi level"}, "ground_state": {"method": "r²SCAN", "program": "our DFT code", "energy_above_hull_meV_per_atom": 0, "magnetic_order": "none"}, "run_times": {"this_property": ["Our DFT code, r²SCAN DFPT permittivity and Born charges with their ground state (20 atoms, 36 k-points, further k-points of its own for the field's response): 10 s on 16 vCPUs (AMD EPYC).", "pydefect, image-charge correction: 2 s on 4 vCPUs (Intel Xeon).", "Its runs, timed or not, include those on its reference."]}}